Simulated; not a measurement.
{"formula": "BiSeI", "space_group": "Pnma", "property": "relaxed structure and ground state", "method": {"name": "r²SCAN0", "program": "dft", "in_general": "The crystal is relaxed with density functional theory in a plane-wave PAW code, using r²SCAN0, a hybrid of r²SCAN with a quarter of exact exchange, with spin. DFT starts from a learned potential's guess (PET-MAD or PET-OMat) where that lies near the starting structure, and from the starting structure too where the guess goes far. A few collinear magnetic orders are tried wherever a moment survives, and the relaxation keeps the starting symmetry unless such an order lowers it. All this is at 0 K, for perfectly ordered crystals, without zero-point energy, spin–orbit coupling, a Hubbard U or long-range dispersion forces. Here r²SCAN relaxes each crystal first and searches its magnetic orders. r²SCAN0 then relaxes it again on a coarser k-mesh, and its energy is corrected to the usual mesh by the change that r²SCAN shows between the two. In HSE06, where we tested it, that leaves an error of about 2 meV per atom in an insulator, and up to 20 in a metal. Where both functionals give a crystal no moments and a gap of over 0.15 eV, and r²SCAN shows that the coarser mesh displaces its structure, that is corrected in the same way.", "caveats": ["Spin–orbit coupling, which is left out, may narrow this gap. In our tests on 266 insulators with bismuth, pooled over methods from PBE and r²SCAN to hybrids and G₀W₀, it took 0.45 eV off the gap in the median, and up to 1.7."]}, "values": {"volume_Å3_per_atom": 34.66, "density_g_per_cm3": 6.62, "formation_energy_eV_per_atom": -0.487, "band_gap_eV": 3.12, "least_direct_gap_eV": 3.12, "magnetic_order": "none"}, "structure": {"cell": {"a": 8.924, "b": 4.238, "c": 10.998}, "sites": [["Bi", "4c", 0.1138, 0.25, 0.1275], ["Se", "4c", 0.3322, 0.25, 0.4586], ["I", "4c", 0.0209, 0.25, 0.6825]], "relaxed_in": "r²SCAN0", "starting_structure": "a measured one from the Crystallography Open Database", "before_relaxation": {"space_group": "Pnma", "cell": {"a": 8.697, "b": 4.221, "c": 10.574}, "sites": [["Bi", "4c", 0.1285, 0.25, 0.1275], ["Se", "4c", 0.3306, 0.25, 0.4485], ["I", "4c", 0.0149, 0.25, 0.6718]]}}, "measured": ["Measured at an unlisted temperature: a = 8.697 Å, b = 4.221 Å and c = 10.574 Å (Braun and DiSalvo, Acta Crystallographica C, 2000; COD 2010577). The relaxed volume is 7.2% larger. In the measured cell, the relaxed fractional coordinates put every atom within 0.13 Å of its measured place."], "notes_on_the_results": {"notes": ["Relaxed BiSeI: space group Pnma, 12 atoms in the primitive cell, 34.66 Å³ per atom, 6.62 g/cm³", "Neighbours: Bi has 3 Se (1 at 2.69 and 2 at 2.86 Å) and 2 I at 3.21 Å. Se has 3 Bi (1 at 2.69 and 2 at 2.86 Å). I has 2 Bi at 3.21 Å (83° apart).", "The strongest bonds, judged by their lengths, form chains, and the shortest contact between those is Se–I at 3.71 Å.", "Formation energy: −0.487 eV per atom, from rhombohedral Bi (space group R-3m), trigonal Se (space group P3_121) and solid I₂ (space group Cmce).", "Magnetism: no moments.", "r²SCAN had relaxed the crystal to 35.09 Å³ per atom.", "Band gap (r²SCAN0): 3.12 eV, direct, at a point near k = (0.27, 0, 0.34). Spin–orbit coupling, which is left out, may narrow this gap. In our tests on 266 insulators with bismuth, pooled over methods from PBE and r²SCAN to hybrids and G₀W₀, it took 0.45 eV off the gap in the median, and up to 1.7. On this structure r²SCAN's gap is 1.92 eV, from a point near k = (0.38, 0, 0.12) to a point near k = (0.29, 0, 0.37), and its least direct gap is 1.94 eV. Here k is in the reciprocal axes of the conventional cell."]}, "run_times": {"this_calculation": ["r²SCAN single point, 3 runs (12 atoms): from 8 s (20 k-points) to 32 s (30 k-points, spin-polarised) on 4 vCPUs (AMD EPYC), summing to 56 s.", "r²SCAN relaxation (12 atoms, 30 k-points, 8 steps): 33 s on 4 vCPUs (AMD EPYC).", "r²SCAN relaxation (12 atoms, 108 k-points, 2 steps): 7 s on 16 vCPUs (AMD EPYC).", "r²SCAN0 relaxation (12 atoms, 20 k-points, 6 steps): 2.5 min on 16 vCPUs (Intel Xeon).", "r²SCAN single point with band energies, 3 runs (12 atoms, 36 k-points): from 7 s (bands at 44 k-points) to 17 s (bands at 52 k-points) on 16 vCPUs, summing to 33 s.", "r²SCAN single point with band energies (12 atoms, 36 k-points, bands at 22 k-points): 33 s on 4 vCPUs (AMD EPYC).", "r²SCAN0 single point with band energies (12 atoms, 32 k-points, bands at 5 k-points): 48 s on 16 vCPUs (AMD EPYC).", "Together these used 72 vCPU-minutes."]}}